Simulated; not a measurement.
{"formula": "BaYSn2", "space_group": "P4/mmm", "property": "relaxed structure and formation energy", "method": {"name": "r²SCAN", "program": "dft", "known_error": "On alloys and other crystals with few anions or none in our tests, it missed measured formation enthalpies by 0.05 eV per atom and volumes by 1.5% on average. Its competing phases and elements may have used any of our builds. Put on one zero, their energies agreed within 0.13 meV per atom in nine of ten, but about one magnetic run in fifty ended in another state."}, "notes": ["A learned potential took the relaxation's first steps, and DFT finished it. No distortion of lower symmetry was looked for, except any that an order of spins or orbitals brings, so the crystal may be unstable against one.", "The values with spin–orbit coupling rest on a further run, with no atom moved. All the others leave it out.", "The hull is built from a list of measured and predicted phases of these elements, in the same method. Most of those were relaxed by a learned potential and then loosely by DFT, which in a few left the potential's cell as it was.", "In our tests the cohesive energies of 22 transition metals missed by 0.4 eV per atom on average, and a compound carries its elements' errors in proportion.", "The states at the Fermi level are averaged over about 0.1 eV.", "Our list of phases has no other structure of this formula, so none was compared.", "r²SCAN puts grey tin, the reference for Sn, about 0.1 eV per atom too far below white tin, the metal (against the real difference in Mehl et al., arXiv:2010.07168). So a metal's formation energy can be about 0.1 eV too high for each Sn atom, as our fit to measured intermetallics also finds, with a wide scatter. That changes its energy above the hull only where elemental Sn is a competing phase."], "caution": "Some of these results are doubtful; see the notes after them.", "values": {"formation_energy_eV_per_atom": -0.741, "energy_above_hull_meV_per_atom": 108, "cohesive_energy_eV_per_atom": 3.91, "band_gap_eV": 0.0, "states_at_fermi_level_per_eV_per_atom": 0.48, "unenhanced_sommerfeld_coefficient_mJ_per_K2_per_mol_of_atoms": 1.14, "density_g_per_cm3": 6.0, "volume_Å3_per_atom": 32.08, "magnetic_order": "none", "formation_energy_with_spin_orbit_eV_per_atom": -0.745, "band_gap_with_spin_orbit_eV": 0.0, "states_at_fermi_level_with_spin_orbit_per_eV_per_atom": 0.46, "dimensions_of_bonding": 3, "is_polar": false, "nearest_neighbours_Å": {"Sn–Sn": 2.94, "Y–Sn": 3.27, "Ba–Sn": 3.71}, "neighbours": {"Ba": "8 Sn at 3.71 Å, 2 Y at 3.77 Å and 4 Ba at 4.12 Å", "Y": "8 Sn at 3.27 Å and 2 Ba at 3.77 Å", "Sn": "1 Sn at 2.94 Å, 4 Y at 3.27 Å and 4 Ba at 3.71 Å"}, "lowest_mixture_of_other_formulas": [{"formula": "BaSn", "space_group": "Cmcm", "share_of_atoms": 0.5, "formation_energy_eV_per_atom": -0.846, "structure_is_from": "the Materials Project"}, {"formula": "YSn", "space_group": "Cmcm", "share_of_atoms": 0.5, "formation_energy_eV_per_atom": -0.853, "structure_is_by_analogy": true}], "energy_above_that_mixture_meV_per_atom": 108}, "structure": {"cell": {"a": 4.124, "c": 7.547}, "sites": [["Ba", "1a", 0, 0, 0], ["Y", "1b", 0, 0, 0.5], ["Sn", "2h", 0.5, 0.5, 0.305]], "relaxed_in": "r²SCAN", "before_relaxation": {"source": "a calculated one from the Alexandria database", "space_group": "P4/mmm", "cell": {"a": 4.119, "c": 7.603}, "sites": [["Ba", "1a", 0, 0, 0], ["Y", "1b", 0, 0, 0.5], ["Sn", "2h", 0.5, 0.5, 0.3024]]}}, "notes_on_the_results": {"notes": ["In a separate calculation of its elastic constants at 0 K, a strain lowered the structure's energy, so it came out mechanically unstable. These values are for it undistorted.", "The formation energy is relative to bcc Ba, hcp Y (ferromagnetic in r²SCAN, unlike the real metal; the moments lower that metal by about 40 meV per Y atom) and grey Sn.", "No lower state came from starting with parallel or opposed spins."]}, "run_times": {"relaxation_and_ground_state": ["The learned potential PET-MAD, first guess at the structure, which DFT may not use (4 atoms): 10 s on 4 vCPUs (AMD EPYC).", "r²SCAN single point, 9 runs: from 6 s (4 atoms, 64 k-points, spin-polarised) to 26 s (8 atoms, 144 k-points, spin-polarised, light settings) on 4 vCPUs, summing to 2.0 min.", "r²SCAN relaxation (4 atoms, 294 k-points, 4 steps): 7 s on 4 vCPUs (AMD EPYC).", "r²SCAN relaxation (4 atoms, 1,536 k-points, 4 steps): 9 s on 16 vCPUs (Intel Xeon).", "r²SCAN single point with band energies (4 atoms, 384 k-points, bands at 165 k-points): 21 s on 4 vCPUs (Intel Xeon).", "r²SCAN single point with density of states (4 atoms, 1,152 k-points): 35 s on 4 vCPUs (Intel Xeon).", "r²SCAN+SOC single point with density of states (4 atoms, 1,152 k-points): 29 s on 16 vCPUs (Intel Xeon).", "Together these used 23 vCPU-minutes."]}}